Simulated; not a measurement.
{"formula": "V2ZnC", "space_group": "P6_3/mmc", "property": "optical response and colour of a metal", "method": {"name": "r²SCAN", "program": "dft", "known_error": "In our tests on 21 metals, its reflectance near 633 nm missed the measured one by 4 percentage points in the median, but by 19 to 28 in copper, TiN and AuAl₂, and in an earlier test by 38 in VN."}, "notes": ["The spectrum is that of independent particles, without local fields or spin–orbit coupling. The free electrons' damping isn't calculated, but taken as 0.1 eV. The transitions between bands are smeared by 0.1 eV, and their lifetimes, which would smooth peaks and dips, are left out.", "A reflectance is a flat surface's at normal incidence, and the colour is that of its mirror reflection in daylight. They and ε are means over polarisations. The film is free-standing and has that mean ε, and the sunlight is AM1.5G. The sphere is far smaller than the wavelength, and a value for a range is a mean over photon energy. The dip is the lowest clear local minimum from 390 to 750 nm, and its place is only rough.", "The lowest plasmon is taken as the first energy at which ε₁ rises through zero with an ε₂ under 2, or under 5 if that zero is sharp. The strongest peak of energy loss can lie far higher. Over 8 eV ε₁ often grazes zero, so the plasmon can be many eV wide, and another zero could have counted. Its energy hasn't been tested against measurement."], "structure": {"cell": {"a": 2.892, "c": 13.023}, "sites": [["V", "4f", "1/3", "2/3", 0.5843], ["Zn", "2c", "1/3", "2/3", 0.25], ["C", "2a", 0, 0, 0]], "relaxed_in": "r²SCAN", "starting_structure": "a calculated one, made by putting other elements into a structure from the Materials Project or the Crystallography Open Database and relaxing it with the learned potential PET-OMat"}, "values": {"unscreened_plasma_energy_of_free_electrons_eV": 2.27, "polarisation_of_plasmon_and_onset": "none, as they are those of the mean ε", "lowest_plasmon_eV": 14.57, "interband_onset_eV": null, "reflectance_percent": {"450 nm": 49, "550 nm": 55, "633 nm": 51, "650 nm": 53}, "permittivity_at_633_nm": {"ε1": 3.3, "ε2": 20}, "dip_in_reflectance": {"wavelength_nm": 460, "reflectance_percent": 47}, "interband_ε2": {"0.5 eV": 79, "0.75 eV": 51, "1 eV": 38, "1.25 eV": 29, "1.5 eV": 25, "2 eV": 20, "3 eV": 15, "5 eV": 9.0}, "colour_CIELAB": {"L*": 78, "a*": -4, "b*": 3, "C*": 5}, "sunlight_absorbed_by_an_opaque_piece_percent": 44, "daylight_through_a_10_nm_film_percent": 20, "width_of_hyperbolic_range_eV": 0.0, "absorption_of_a_small_sphere_in_water_um2_per_um3": {"400 to 700 nm": 13, "700 to 1350 nm": 4.7}, "mean_interband_ε2_from_800_to_2500_nm": 42}, "ground_state": {"method": "r²SCAN", "program": "dft", "energy_above_hull_meV_per_atom": 6, "magnetic_order": "none"}, "notes_on_the_results": {"notes": ["The free electrons' plasma energy is 2.27 eV (2.3 across c and 2.2 along c). The mean ε₁ first rises through zero at 0.20 eV, but with an ε₂ of 122 that is too damped to count as a plasmon. The lowest zero that is sharp, or has little loss, is the plasmon at 14.57 eV.", "Up to 8 eV, the mean ε₂ of the transitions between bands has local peaks of 14 at 4.3 eV and 18 at 5.7 eV. It is already over 1 at 0.3 eV, the lowest energy that is looked at, so no onset is given. A clear window, in which it stays under 1 just above the plasmon, is looked for only where the plasmon lies under 5 eV.", "At 633 nm, by axis, ε is 5.4 + 19i across c and −0.93 + 23i along c. Depending on the polarisation, it reflects 49% across c and 57% along c, a contrast of 8 points.", "Between 0.5 and 5 eV, a small sphere of it in water absorbs with its most prominent peak at 4.77 eV, where its cross-section for each volume is 45 μm² per μm³ and ε is −0.26 + 8.4i for the polarisation that absorbs most. The sphere's plasmon needs ε₁ near −3.5 and a small ε₂.", "From 3.39 eV to 3.85 eV, ε₁ is negative for one polarisation and positive for another, and that is the widest of several such stretches. But to count as hyperbolic it has to be larger in size than ε₂ in both, and no such range is 0.05 eV wide. Within that stretch it comes nearest at 3.45 eV, where ε is −1.5 + 13i across c and 0.78 + 6.7i along c."]}, "run_times": {"this_property": ["r²SCAN single point with independent-particle optics (8 atoms, 900 k-points, 95 bands, k·p interpolation between the k-points): 61 s on 4 vCPUs (AMD EPYC)."]}}